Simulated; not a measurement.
{"formula": "CH3LiO3", "space_group": "Pna2_1", "property": "band gap under pressure", "method": {"name": "r²SCAN+rVV10, from cells of slightly less and more volume with the shape and atoms relaxed, at 0 K", "program": "dft", "known_error": "In our tests of r²SCAN on nine mostly stiff crystals without moments, the gap's dE/d ln V was on average 1.0 eV from the measured one and its dE/dP 7 meV per GPa, though a soft crystal's error per GPa can be many times that."}, "notes": ["Its molecules, chains or layers are only weakly bound to one another, so the modulus, and any slope per GPa, is rough.", "The remaining notes are on the crystal's structure and ground state.", "The gap in r²SCAN+rVV10 is typically 20 to 30% too narrow, by our tests."], "caution": "Some of these results are doubtful; see the notes after them.", "values": {"gap_slope_with_pressure_meV_per_GPa": -45.5, "gap_slope_with_log_volume_eV": 0.98, "least_direct_gap_slope_with_log_volume_eV": 0.74, "hydrostatic_bulk_modulus_GPa": 21.6}, "structure": {"cell": {"a": 9.917, "b": 6.206, "c": 4.759}, "sites": [["Li", "4a", 0.0515, 0.114, 0], ["H", "4a", 0.0196, 0.5197, 0.3843], ["H", "4a", 0.1275, 0.6038, 0.6046], ["H", "4a", 0.2087, 0.6482, 0.1068], ["C", "4a", 0.2008, 0.1083, 0.4821], ["O", "4a", 0.0301, 0.6055, 0.5561], ["O", "4a", 0.0917, 0.0815, 0.6115], ["O", "4a", 0.2142, 0.0943, 0.2199]], "relaxed_in": "r²SCAN+rVV10", "starting_structure": "a calculated one from the Materials Project"}, "ground_state": {"method": "r²SCAN+rVV10", "program": "dft", "energy_above_hull_meV_per_atom": 68, "band_gap_eV": 5.85, "magnetic_order": "none"}, "notes_on_the_results": {"notes": ["With 2% less and more volume (steps of 0.02 in ln V), and the shape and atoms relaxed, the pressure changes by +0.45 and −0.41 GPa, which is a bulk modulus of 21.6 GPa. Each 1% of volume changes a by 0.14%, b by 0.72% and c by 0.15%.", "The r²SCAN+rVV10 gap changes by −21 meV when squeezed and by +18 meV when stretched, so dE/d ln V is 0.98 eV and dE/dP is −45.5 meV per GPa.", "The least direct gap changes by −16 meV when squeezed and by +14 meV when stretched, so its dE/d ln V is 0.74 eV and its dE/dP is −34.3 meV per GPa.", "A slope of under 1 eV in the volume is within the method's error, so even its sign is unsure."]}, "run_times": {"this_property": ["r²SCAN+rVV10 relaxation in a fixed cell, 6 runs (32 atoms, 120 k-points): from 13 s (1 step) to 40 s (6 steps) on 16 vCPUs (AMD EPYC), summing to 2.5 min.", "r²SCAN+rVV10 single point with band energies, 3 runs (32 atoms, 36 k-points, bands at 51 k-points): 10 to 13 s each on 16 vCPUs, summing to 33 s.", "Together these used 49 vCPU-minutes."]}}